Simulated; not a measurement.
{"material": "rutile TiO₂, as a (111) film strained 25% of the way to the lattice of WO₂", "wanted": "its permittivity, soft modes and gap, as a capacitor's dielectric", "series": ["rutile TiO₂, as a (hkl) film strained 25% of the way to the lattice of WO₂: the film's plane changes", "rutile TiO₂, as a (111) film strained 25% of the way to the lattice of an electrode: the electrode changes", "rutile TiO₂, as a (111) film strained towards the lattice of WO₂: the share of the misfit changes"], "method": "Plane-wave PAW DFT in VASP 6.6.1 (a patched build, r10), at 0 K and without spin, in a neutral periodic cell, Ti₈O₁₆. It has a cutoff of 600 eV, mostly the GW potentials, a correction for Pulay stress, and 16 k-points, moved a quarter of a step off Γ. The learned potential PET-MAD searched for distortions from 33 shaken starts, and PBEsol relaxed its lowest minimum. Each functional relaxed the atoms and the lattice itself, and went on downhill wherever a vibration at Γ was unstable, alone or with a strain, whose stiffness was taken from the learned potential. So only distortions with this cell's period were tried. The film is a bulk cell with no surfaces, which can stretch and shear out of its plane. Its strain is counted from the stress-free cell's lattice in the same functional, made tetragonal at its own volume, and is positive in tension. The electrode gives only its lattice, which is relaxed in that functional without spin, in a cell that lets its W atoms pair. The misfit is between the two crystals' lattices, each averaged to its ideal phase's symmetry. Force constants are by central differences: along all 69 directions in PBEsol, and along the soft and polar ones (13 in r²SCAN+rVV10 and 13 in the LDA) in the others, with PBEsol's between the rest. Optical permittivities and Born charges are by perturbation theory, which VASP doesn't have for meta-GGAs. So each permittivity that is labelled r²SCAN+rVV10 has that functional's structure and forces, but PBEsol's optical part and Born charges on that structure. For fields of 1 MV/cm, the atoms are relaxed at fixed strain under the field's forces on their zero-field Born charges, with the symmetry that the field leaves. Gaps are on a finer mesh through Γ. A hybrid's is for the r²SCAN+rVV10 structure, as PBEsol's gap there plus the hybrid's change from it on a coarse mesh. The dielectric-dependent hybrid is PBE0 with its share of exact exchange set to 1 over PBEsol's mean optical permittivity there.", "definitions": "Permittivities are relative and at fixed strain, for one domain with classical ions at 0 K, and have no part from moving walls, hopping defects or carriers. a, b and c are the conventional axes of the ideal rutile structure, as this cell deforms them. Where it shears them, values along a, b and c are along the three perpendicular directions that lie nearest to them. A mean is a third of the trace. A numerical range is for every force constant being 0.1 eV/Å² stiffer or softer, and a permittivity is given as over a value where a direction that carries a dipole is too flat to resolve. The permittivity between two fields is the change in electric displacement over the change in field, each applied to the relaxed cell. An axis's soft mode is the lowest transverse vibration that gives at least a tenth of the ions' permittivity along it, or else the one that gives most. Where several give about a tenth, a slight change in the forces can change which that is. Even with no strain, a film's plane can split equal vibrations, and so their share. A negative frequency is an imaginary one. A polar distortion is one that allows a polarisation which the ions on their ideal sites wouldn't, and may be only a dopant's off-centring. Shifts are from the nearest ideal sites, less the anions' mean shift. Their polarisation has no part from the electrons, and includes that of the atoms that move around a dopant or vacancy, which isn't ferroelectricity. Space groups hold within 0.012 Å, and coordinations are Hoppe's effective ones. A cell's framework is the bonds of the cations on Ti's sites, up to 1.3 times each one's mean length. The cell counts as its phase while it keeps most of the ideal framework's bonds, gains few others, and keeps roughly its shape, so it may be tilted, distorted, or rebuilt around a dopant.", "known_errors": ["Against measurements, where the first method is judged by marks that were set beforehand. In these checks alone, a cell with any polar distortion counts as having a 1/ε of 0, since none of the measured crystals is ferroelectric.", "1/ε of rutile, anatase, SnO₂ and GeO₂ at room temperature, in r²SCAN+rVV10, PBEsol and the LDA: 7 values are off by a mean 27%, 31% and 21%, or with signs −23%, −31% and −19% (mark 20%). That misses.", "1/ε of rutile, titanates and BaZrO₃ under 50 K, in r²SCAN+rVV10, PBEsol and the LDA: 6 values are off by a mean 32%, 49% and 31%, or with signs −27%, −49% and −2.7% (mark 20%). That misses.", "1/ε between undoped oxides or their axes, in r²SCAN+rVV10, PBEsol and the LDA: 20 changes are off by 23%, 24% and 26% of their mean size (mark 50%); the sign is right in 20, 20 and 20 of 20 (mark 80%). That passes. Scored again afterwards, with each polar cell's own permittivity: 20 changes are off by 24%, 26% and 26% of their mean size; the sign is right in 20, 19 and 20 of 20.", "Anatase's soft mode under strain, with no measurement on strained rutile, in r²SCAN+rVV10, PBEsol and the LDA: 3 changes are off by 113%, 121% and 62% of their mean size (mark 50%); the sign is right in 3, 3 and 3 of 3 (mark 100%). That misses.", "SrTiO₃'s permittivity between ±1 MV/cm at room temperature, from a fit that is probably extrapolated, and which of two directions in rutile a field lowers more, in r²SCAN+rVV10, PBEsol and the LDA: 1 value is off by 39%, 54% and 17%, or with signs 39%, 54% and 17% (mark 30%); the sign is right in 1, 1 and 1 of 1 (mark 100%). That misses.", "Undoped oxides' soft modes at room temperature, in r²SCAN+rVV10, PBEsol and the LDA: 11 values are off by a mean 17%, 27% and 15%, or with signs −14%, −27% and −9% (mark 15%). That misses.", "Lattice constants from rutile to RuO₂, IrO₂ and SnO₂, in r²SCAN+rVV10, PBEsol and the LDA: 6 changes are off by 10%, 17% and 16% of their mean size (mark 20%); the sign is right in 6, 6 and 6 of 6 (mark 100%). That passes.", "Undoped oxides' lattice constants at room temperature, in r²SCAN+rVV10, PBEsol and the LDA: 12 values are off by a mean 0.2%, 0.3% and 1.2%, or with signs −0.2%, −0.3% and −1.2% (mark 0.5%). That passes.", "Undoped oxides' optical permittivity, which for the first method is PBEsol's on its structure, in r²SCAN+rVV10, PBEsol and the LDA: 7 values are off by a mean 15%, 16% and 15%, or with signs 15%, 16% and 15% (mark 10%). That misses.", "Undoped oxides' gaps, mostly optical ones, in HSE06, the dielectric-dependent hybrid, r²SCAN+rVV10, PBEsol and the LDA: 18 values are off by a mean 8%, 6%, 29%, 42% and 40%, or with signs −2.6%, 3.0%, −29%, −42% and −40% (mark 10%); 11 changes are off by 38%, 20%, 38%, 48% and 43% of their mean size (mark 50%); the sign is right in 10, 11, 10, 9 and 10 of 11 (mark 80%). That passes.", "Undoped rutile TiO₂ is much too soft here. Its permittivity in r²SCAN+rVV10 is about 270 along a and 440 along c, against a measured 90 and 167 at room temperature, and 115 and 251 at 4 K (Samara and Peercy). So it probably turns polar too readily with strain or dopants. In PBEsol even the stress-free crystal distorts, by its vibration at (½, ½, ¼), which the real one doesn't.", "A ferroelectric cell's permittivity is that of one frozen domain. So a dopant or strain that makes it more polar can lower it here, and yet raise it at room temperature, by bringing the Curie point nearer. No such permittivity has a check against measurements.", "A finer k-mesh moved a soft mode's force constant by up to 0.1 eV/Å² in rutile, anatase and SrTiO₃, which is about 3% of a permittivity of 100, and 30% of one of 1,000. Equivalent axes can differ by as much. Four cases were repeated whole on finer meshes, which moved their gaps by under 1%.", "In the first 63 repeats in Quantum ESPRESSO, with other potentials, PBEsol's 1/ε differed by a median 3%. Soft crystals differed more: KTaO₃'s permittivity was about 330 here and 2,500 there, and BaO's 109 and 75.", "The learned potential slightly favours polar forms. Of the first 135 cells that were searched again from another seed, two ended lower, by 1 and 4 meV per formula unit. "], "static_permittivity_normal_to_the_film": {"r²SCAN+rVV10": 235, "PBEsol": 331, "LDA": 231}, "static_permittivity_along_a_b_c": {"r²SCAN+rVV10": [160, 160, 327], "PBEsol": [177, 177, 500], "LDA": [149, 149, 341]}, "mean_static_permittivity": {"r²SCAN+rVV10": 215, "PBEsol": 285, "LDA": 213}, "principal_static_permittivities": {"r²SCAN+rVV10": [156, 162, 329], "PBEsol": [146, 202, 510], "LDA": [130, 167, 342]}, "optical_permittivity_along_a_b_c": {"PBEsol on the r²SCAN+rVV10 structure": [7.1, 7.1, 8.71], "PBEsol": [7.01, 7.01, 8.66], "LDA": [7.18, 7.18, 8.79]}, "normal to the film": {"static_permittivity's_numerical_range": {"r²SCAN+rVV10": [221, 254], "PBEsol": [299, 377], "LDA": [217, 251]}, "permittivity_between_fields_of_±1_MV_per_cm": {"r²SCAN+rVV10": 212, "PBEsol": 275, "LDA": 215}, "polarisation_gained_in_each_field_uC_per_cm2": {"r²SCAN+rVV10": [18.69, 18.69], "PBEsol": [24.22, 24.22], "LDA": [18.97, 18.97]}, "energy_stored_in_each_field_J_per_cm3": {"r²SCAN+rVV10": [8.9, 8.9], "PBEsol": [11.03, 11.03], "LDA": [9.13, 9.13]}}, "soft_mode_along_a_b_c_per_cm": {"r²SCAN+rVV10": [96, 96, 82], "PBEsol": [96, 96, 72], "LDA": [101, 101, 86]}, "its_share_of_the_ions'_permittivity": {"r²SCAN+rVV10": [0.26, 0.26, 0.34], "PBEsol": [0.21, 0.21, 0.45], "LDA": [0.23, 0.23, 0.44]}, "the_cell's_lowest_and_highest_optical_vibration_per_cm": {"PBEsol": [35, 785]}, "gap_eV": {"r²SCAN+rVV10": 2.25, "PBEsol": 1.91, "LDA": 1.87, "HSE06": 3.44, "dielectric-dependent hybrid": 3.08}, "dielectric-dependent_hybrid's_share_of_exact_exchange": 0.131, "space_group": {"r²SCAN+rVV10": "C2/c", "PBEsol": "C2/c", "LDA": "C2/c"}, "a_b_c_A": {"r²SCAN+rVV10": [4.624, 4.624, 2.942], "PBEsol": [4.631, 4.631, 2.932], "LDA": [4.594, 4.594, 2.909]}, "angles_deg": {"r²SCAN+rVV10": [90.2, 90.2, 90.9], "PBEsol": [90.3, 90.3, 90.9], "LDA": [90.3, 90.3, 90.9]}, "volume_per_formula_unit_A3": {"r²SCAN+rVV10": 31.45, "PBEsol": 31.44, "LDA": 30.69}, "mean_polar_shift_of_Ti_along_a_b_c_A": {"r²SCAN+rVV10": [0.0, 0.0, 0.0], "PBEsol": [0.0, 0.0, 0.0], "LDA": [0.0, 0.0, 0.0]}, "as_a_film": {"normal_along_a_b_c": [0.48, 0.48, 0.74], "electrode's_a_c_A": {"r²SCAN+rVV10": [4.887, 2.772], "PBEsol": [4.89, 2.769], "LDA": [4.86, 2.755]}, "strain_of_a_c_that_sets_the_plane_percent": {"r²SCAN+rVV10": [1.65, -1.51], "PBEsol": [1.62, -1.45], "LDA": [1.69, -1.41]}, "mean_stress_in_the_plane_GPa": {"r²SCAN+rVV10": 3.2, "PBEsol": 2.8, "LDA": 3.8}, "energy_over_the_stress-free_cell_meV_per_formula_unit": {"r²SCAN+rVV10": 9.3, "PBEsol": 7.2, "LDA": 11.2}}, "what_explains_them_in_r²SCAN+rVV10": {"by_element": {"Ti": {"mean_bond_A": 1.954, "shortest_bond_A": 1.879, "coordination": 5.8, "largest_shift_A": 0.12, "mean_PBEsol_born_charge_along_a_b_c_e": [6.01, 6.01, 7.57]}, "O": {"largest_shift_A": 0.01, "mean_PBEsol_born_charge_along_a_b_c_e": [-3.01, -3.01, -3.78]}}, "framework's_bonds": {"ideal": 48, "lost": 0, "new": 0}, "valence_edge": {"over_the_mean_potential_at_the_oxygen_cores_eV": 122.75, "elements'_shares": {"O": 0.96}}, "conduction_edge": {"over_the_mean_potential_at_the_oxygen_cores_eV": 125.0, "elements'_shares": {"Ti": 0.96}}}, "changes": {"from": "rutile TiO₂, as a (111) film at 0% biaxial strain", "1000 over the static permittivity normal to the film": {"r²SCAN+rVV10": 1.5, "PBEsol": 1.3, "LDA": 0.6, "methods_agree_on_the_sign": "yes"}, "1000 over the mean static permittivity": {"r²SCAN+rVV10": 1.5, "PBEsol": 1.4, "LDA": 0.6, "methods_agree_on_the_sign": "yes"}, "the permittivity between fields of ±1 MV/cm normal to the film": {"r²SCAN+rVV10": -42.0, "PBEsol": -60.0, "LDA": -5.0, "methods_agree_on_the_sign": "too close to tell"}, "the gap, in eV": {"r²SCAN+rVV10": 0.04, "PBEsol": 0.04, "LDA": 0.03, "HSE06": 0.04, "dielectric-dependent hybrid": 0.08, "methods_agree_on_the_sign": "yes"}}, "wholly_in_r²SCAN+rVV10": {"method": "The same structure and force constants, with r²SCAN+rVV10's own optical permittivity and Born charges, from finite fields on a k-mesh of their own. In tests in PBEsol, such meshes made the optical permittivity 2 to 3% too low.", "static_permittivity_along_a_b_c": [153, 153, 308], "optical_permittivity_along_a_b_c": [6.14, 6.14, 7.54]}, "r²SCAN+rVV10_structure": {"cell_A": [[4.588, 4.588, 0.071], [4.66, -4.66, 0.0], [-4.553, 0.107, -5.919]], "fractional_positions": {"Ti": "0.3749 0.8596 0.7499; 0.1251 0.6404 0.2501; 0.8749 0.3903 0.7499; 0.2500 0.2500 0.5000; 0.6251 0.1097 0.2501; 0.0000 0.0187 0.0000; 0.7500 0.7500 0.5000; 0.5000 0.4813 0.0000", "O": "0.3747 0.1794 0.7492; 0.3748 0.5693 0.7496; 0.0551 0.7502 0.5006; 0.4449 0.7498 0.4994; 0.1253 0.3206 0.2508; 0.1252 0.9307 0.2504; 0.1948 0.5003 0.9994; 0.8747 0.0698 0.7492; 0.8748 0.6803 0.7496; 0.5551 0.2505 0.5006; 0.9449 0.2495 0.4994; 0.6253 0.4302 0.2508; 0.3052 0.9997 0.0006; 0.6948 0.9991 0.9994; 0.6252 0.8197 0.2504; 0.8052 0.5009 0.0006"}}, "run_times": ["a search with the learned potential PET-MAD, 3 runs (12 to 24 atoms): 47 to 106 s each on 16 vCPUs (AMD EPYC).", "PBEsol relaxation in VASP, 7 runs (12 to 24 atoms): 219 to 577 s each on 16 vCPUs (AMD EPYC, Intel Xeon).", "PBEsol forces on displaced atoms in VASP, 12 runs (24 atoms): 512 to 1,098 s each on 16 vCPUs (AMD EPYC, Intel Xeon).", "r²SCAN+rVV10 relaxation in VASP, 3 runs (12 to 24 atoms): 807 to 1,492 s each on 16 vCPUs (AMD EPYC).", "PBEsol permittivity and Born charges by perturbation theory in VASP, 3 runs (24 atoms): 989 to 1,226 s each on 16 vCPUs (AMD EPYC).", "r²SCAN+rVV10 forces on displaced atoms in VASP, 6 runs (24 atoms): 685 to 1,054 s each on 16 vCPUs (AMD EPYC, Intel Xeon).", "r²SCAN+rVV10 relaxation under constant forces in VASP, 2 runs (24 atoms): 1,053 to 1,572 s each on 16 vCPUs (AMD EPYC, Intel Xeon).", "r²SCAN+rVV10 levels on a fine mesh in VASP (24 atoms): 518 s on 16 vCPUs (AMD EPYC).", "PBEsol relaxation under constant forces in VASP (24 atoms): 462 s on 16 vCPUs (Intel Xeon).", "PBEsol levels on a fine mesh in VASP, 3 runs (24 atoms): 252 to 295 s each on 16 vCPUs (AMD EPYC).", "LDA relaxation in VASP, 3 runs (12 to 24 atoms): 205 to 877 s each on 16 vCPUs (AMD EPYC, Intel Xeon).", "LDA forces on displaced atoms in VASP, 3 runs (24 atoms): 286 to 434 s each on 16 vCPUs (AMD EPYC, Intel Xeon).", "LDA permittivity and Born charges by perturbation theory in VASP (24 atoms): 1,132 s on 16 vCPUs (AMD EPYC).", "LDA relaxation under constant forces in VASP (24 atoms): 649 s on 16 vCPUs (AMD EPYC).", "LDA levels on a fine mesh in VASP (24 atoms): 220 s on 16 vCPUs (AMD EPYC).", "HSE06 single point in VASP, 2 runs (24 atoms): 433 to 667 s each on 32 vCPUs (AMD EPYC, Intel Xeon).", "dielectric-dependent hybrid single point in VASP (24 atoms): 389 s on 32 vCPUs (Intel Xeon).", "r²SCAN+rVV10 permittivity and Born charges in finite fields in VASP (24 atoms): 1,577 s on 32 vCPUs (AMD EPYC)."]}